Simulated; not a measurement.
{"formula": "HgCdI2", "space_group": "R3m", "property": "band gap", "method": {"name": "HSE06, without phonons or spin–orbit coupling, but for the values that name the coupling", "program": "dft", "known_error": "In our tests on 150 semiconductors to which it gave 1 to 4 eV, HSE06 missed the measured gap by 0.3 eV on average, and was up to about 1 eV too narrow in ionic ones."}, "notes": ["HSE06's band edges were sought on its k-mesh, at points where the ground state's bands lie at or near their edges, and where its own levels pointed to a narrower gap. So a place that symmetry doesn't fix is usually taken from those bands, and is only rough.", "The change that spin–orbit coupling makes to the gap is from HSE06 made self-consistent with it.", "Coordinates of k are in the reciprocal axes of the conventional cell."], "caution": "The crystal's structure or ground state is in some doubt; see the notes after the results.", "structure": {"cell": {"a": 4.197, "c": 28.6}, "sites": [["Hg", "3a", 0, 0, 0], ["Cd", "3a", 0, 0, 0.1671], ["I", "3a", 0, 0, 0.5615], ["I", "3a", 0, 0, 0.7728]], "relaxed_in": "r²SCAN+rVV10", "starting_structure": "a calculated one from the Alexandria database"}, "values": {"band_gap_eV": 2.49, "gap_type": "indirect", "valence_top_at": "near k = (0.27, 0.27, 0)", "conduction_bottom_at": "zone-boundary point k = (0, 0.5, 1)", "least_direct_gap_eV": 2.66, "least_direct_gap_at": "zone-boundary point k = (0, 0.5, 1)", "band_gap_with_spin_orbit_eV": 2.45, "least_direct_gap_with_spin_orbit_eV": 2.64}, "ground_state": {"method": "r²SCAN+rVV10", "program": "dft", "energy_above_hull_meV_per_atom": 87, "band_gap_eV": 2.16, "band_gap_with_spin_orbit_eV": 2.09, "magnetic_order": "none"}, "notes_on_the_results": {"notes": ["The remaining notes are on the crystal's structure and ground state.", "The crystal's strongest bonds, judged by their lengths, formed layers before its relaxation, and now form a three-dimensional network."]}, "run_times": {"this_property": ["HSE06 single point with band energies, 2 runs (4 atoms): 15 s (32 k-points, bands at 2 k-points) and 33 s (100 k-points, bands at 5 k-points) on 16 vCPUs (Intel Xeon).", "HSE06+SOC single point with band energies (4 atoms, 32 k-points, bands at 2 k-points): 1.7 min on 16 vCPUs (Intel Xeon).", "Together these used 39 vCPU-minutes."]}}